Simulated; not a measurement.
{"formula": "Cs2RbNp3O12", "space_group": "R-3m", "property": "Bader charges", "method": {"name": "r²SCAN, with Bader's analysis of the density", "program": "our DFT code", "known_error": "In our tests on over 100 crystals, our DFT code's and VASP's mean charges of an element differed by 0.01 e in the median, and by about 0.3 e at most, in perchlorates, where our DFT code's match a calculation with all the electrons."}, "notes": ["Sites are numbered by element in the order of the structure's list, and are given only where an element's atoms differ by 0.05 e or more.", "A Bader charge is not an oxidation state: in a salt it's usually smaller, and in an alloy it also counts how the atoms share the space.", "Our own script averages the atoms' charges, and gives any maximum of the density on a bond between two like atoms of a non-metal or metalloid to those atoms.", "The values leave out spin–orbit coupling.", "The remaining notes are on the crystal's structure and ground state.", "Where empty 5f levels set the gap, that in r²SCAN can be far narrower than a hybrid functional's, and we haven't tested it against measurement.", "With spin–orbit coupling a gap in r²SCAN is usually too narrow, so it needn't be nearer the real one than the gap without."], "structure": {"cell": {"a": 8.02, "c": 18.553}, "sites": [["Cs", "6c", 0, 0, 0.3933], ["Rb", "3a", 0, 0, 0], ["Np", "9d", 0.5, 0, 0.5], ["O", "18h", 0.1271, 0.8729, 0.1485], ["O", "18h", 0.1402, 0.8598, 0.7377]], "relaxed_in": "r²SCAN", "starting_structure": "a calculated one from the Alexandria database"}, "values": {"mean_charges_e": {"Cs": 0.92, "Rb": 0.89, "Np": 2.96, "O": -0.97}, "charges_of_unlike_sites_e": {"O1": -1.05, "O2": -0.89}, "mean_basin_volumes_Å3": {"Cs": 37.9, "Rb": 24.9, "Np": 13.4, "O": 16.8}}, "ground_state": {"method": "r²SCAN", "program": "our DFT code", "energy_above_hull_meV_per_atom": 22, "magnetic_order": "none"}, "run_times": {"this_property": ["Our DFT code, r²SCAN single point with Bader charges (18 atoms, 5×5×5 k-mesh): 63 s on 4 vCPUs (Intel Xeon)."]}}